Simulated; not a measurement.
{"formula": "C4H4MnN8O2", "space_group": "P2_1/c", "property": "phonon spectrum", "method": {"name": "harmonic phonons by finite displacements in r²SCAN+rVV10", "program": "The DFT code for the forces and phonopy 4.13 for the interpolation, with our own scripts for the force constants and sums", "known_error": "In our tests of r²SCAN on magnetic insulators, mostly with a U, the highest optical frequency at Γ, without any longitudinal shift, was typically 1% from the measured one and at worst 35% (17 crystals), and the entropy, which lacks the spins' part, up to 22% too low (4)."}, "notes": ["The force constants are from frozen waves at 8 distinct wavevectors, on a superlattice that is at least 12 Å across.", "The LO–TO splitting is from Born charges and ε∞ found by perturbation theory with PBEsol+U, on the crystal as relaxed in PBEsol+U, with a U of 3.9 eV on Mn, so the longitudinal modes and the highest frequency are less sure than the rest.", "The sums over the modes are given whether or not the crystal survives to each temperature, and leave out anharmonicity, thermal expansion and the spins' part.", "An instability between the calculated wavevectors could be missed, as could a weak one to a uniform strain.", "The Debye temperature is that of a Debye spectrum with the same mean frequency, and can lie far from the usual one, which rests on the sound waves.", "Wavevectors q are in the reciprocal axes of the conventional cell.", "The remaining notes are on the crystal's structure and ground state.", "r²SCAN makes azides too stable beside N₂. So an azide can seem stable though the real one would release energy by giving off N₂.", "Without a U, the gap in r²SCAN+rVV10 of a compound with moments on an open d shell can be several times too narrow.", "r²SCAN+rVV10 can choose the wrong magnetic order, or give one to a crystal that really has none."], "caution": "Some of these results are doubtful; see the notes after them.", "structure": {"cell": {"a": 6.268, "b": 9.947, "c": 6.425, "beta": 99.32}, "sites": [["Mn", "2a", 0, 0, 0], ["C", "4e", 0.372, 0.1101, 0.495], ["C", "4e", 0.4761, 0.0618, 0.6832], ["O", "4e", 0.2935, 0.0936, 0.1333], ["N", "4e", 0.0165, 0.6409, 0.7519], ["N", "4e", 0.097, 0.7463, 0.7926], ["N", "4e", 0.1748, 0.6482, 0.3376], ["N", "4e", 0.3961, 0.0484, 0.3125], ["H", "4e", 0.2685, 0.1973, 0.4837], ["H", "4e", 0.4606, 0.1047, 0.8346]], "relaxed_in": "r²SCAN+rVV10", "starting_structure": "a measured one from the Crystallography Open Database"}, "values": {"has_imaginary_modes": null, "highest_frequency_cm-1": 3246, "optical_frequencies_at_gamma_cm-1": [42, 60, 66, 75, 92, 100, 101, 103, 111, 112, 122, 125, 128, 130, 132, 138, 148, 164, 164, 168, 173, 176, 191, 193, 199, 215, 219, 220, 228, 270, 271, 284, 307, 309, 320, 331, 335, 407, 413, 424, 424, 439, 440, 508, 509, 517, 522, 524, 527, 613, 613, 620, 620, 630, 631, 637, 637, 696, 698, 702, 704, 820, 820, 823, 825, 847, 852, 890, 894, 942, 943, 951, 952, 1069, 1072, 1104, 1115, 1189, 1201, 1265, 1268, 1286, 1287, 1294, 1305, 1330, 1337, 1369, 1370, 1371, 1372, 1473, 1481, 1515, 1515, 1523, 1523, 1669, 1676, 2098, 2111, 2142, 2197, 3211, 3211, 3212, 3212, 3243, 3244, 3244, 3246], "frequencies_at_zone_boundary_cm-1": {"q = (0, 1/2, 0)": [23, 23, 37, 37, 71, 71, 85, 85, 99, 99, 105, 105, 112, 112, 121, 121, 142, 142, 148, 148, 159, 159, 167, 167, 190, 190, 201, 201, 215, 215, 220, 220, 270, 270, 301, 301, 321, 321, 338, 338, 410, 410, 426, 426, 439, 439, 509, 509, 521, 521, 524, 524, 613, 613, 620, 620, 630, 630, 637, 637, 697, 697, 703, 703, 820, 820, 824, 824, 851, 851, 892, 892, 942, 942, 952, 952, 1072, 1072, 1109, 1109, 1195, 1195, 1267, 1267, 1286, 1286, 1300, 1300, 1334, 1334, 1370, 1370, 1371, 1371, 1477, 1477, 1515, 1515, 1524, 1524, 1672, 1672, 2104, 2104, 2196, 2196, 3211, 3211, 3212, 3212, 3243, 3243, 3246, 3246], "q = (1/2, 0, 0)": [32, 50, 61, 62, 66, 83, 86, 86, 94, 94, 105, 106, 113, 120, 125, 136, 137, 138, 144, 145, 149, 159, 167, 173, 176, 176, 193, 193, 220, 222, 262, 263, 268, 274, 275, 281, 303, 308, 320, 322, 417, 420, 422, 423, 438, 439, 514, 515, 518, 520, 524, 528, 613, 613, 620, 620, 630, 632, 637, 637, 697, 698, 702, 704, 820, 823, 825, 826, 851, 853, 892, 896, 942, 943, 951, 951, 1071, 1074, 1104, 1113, 1188, 1200, 1269, 1276, 1286, 1287, 1297, 1307, 1331, 1338, 1369, 1370, 1371, 1372, 1479, 1484, 1515, 1515, 1523, 1524, 1664, 1669, 2100, 2117, 2143, 2172, 3211, 3211, 3211, 3212, 3243, 3244, 3245, 3245], "q = (0, 1/2, 1/2)": [36, 36, 72, 72, 78, 78, 88, 88, 92, 92, 115, 115, 117, 117, 127, 127, 139, 139, 141, 141, 154, 154, 169, 169, 185, 185, 199, 199, 214, 214, 262, 262, 270, 270, 277, 277, 311, 311, 317, 317, 421, 421, 422, 422, 439, 439, 517, 517, 524, 524, 525, 525, 618, 618, 618, 618, 632, 632, 634, 634, 695, 695, 701, 701, 822, 822, 825, 825, 849, 849, 896, 896, 944, 944, 951, 951, 1074, 1074, 1110, 1110, 1192, 1192, 1263, 1263, 1287, 1287, 1306, 1306, 1330, 1330, 1371, 1371, 1371, 1371, 1485, 1485, 1515, 1515, 1524, 1524, 1670, 1670, 2132, 2132, 2140, 2140, 3210, 3210, 3213, 3213, 3244, 3244, 3245, 3245], "q = (0, 0, 1/2)": [37, 37, 60, 60, 78, 78, 98, 98, 103, 103, 107, 107, 118, 118, 131, 131, 138, 138, 140, 140, 154, 154, 167, 167, 184, 184, 190, 190, 214, 214, 262, 262, 270, 270, 282, 282, 310, 310, 316, 316, 420, 420, 422, 422, 439, 439, 517, 517, 524, 524, 526, 526, 618, 618, 618, 618, 633, 633, 633, 633, 695, 695, 701, 701, 822, 822, 826, 826, 849, 849, 896, 896, 943, 943, 951, 951, 1075, 1075, 1111, 1111, 1191, 1191, 1263, 1263, 1287, 1287, 1307, 1307, 1330, 1330, 1370, 1370, 1371, 1371, 1486, 1486, 1515, 1515, 1524, 1524, 1670, 1670, 2121, 2121, 2147, 2147, 3210, 3210, 3213, 3213, 3243, 3243, 3245, 3245], "q = (1/2, 1/2, 0)": [46, 46, 69, 69, 73, 73, 84, 84, 98, 98, 107, 107, 115, 115, 130, 130, 136, 136, 141, 141, 158, 158, 166, 166, 181, 181, 193, 193, 216, 216, 263, 263, 270, 270, 278, 278, 312, 312, 318, 318, 419, 419, 422, 422, 439, 439, 515, 515, 520, 520, 525, 525, 613, 613, 620, 620, 631, 631, 637, 637, 698, 698, 703, 703, 821, 821, 824, 824, 853, 853, 894, 894, 942, 942, 952, 952, 1073, 1073, 1108, 1108, 1194, 1194, 1272, 1272, 1286, 1286, 1302, 1302, 1334, 1334, 1370, 1370, 1371, 1371, 1481, 1481, 1515, 1515, 1523, 1523, 1666, 1666, 2108, 2108, 2161, 2161, 3211, 3211, 3212, 3212, 3243, 3243, 3245, 3245], "q = (1/2, 1/2, 1/2)": [48, 48, 78, 78, 78, 78, 89, 89, 97, 97, 108, 108, 121, 121, 122, 122, 135, 135, 137, 137, 161, 161, 169, 169, 190, 190, 207, 207, 214, 214, 218, 218, 271, 271, 297, 297, 315, 315, 334, 334, 414, 414, 422, 422, 439, 439, 511, 511, 524, 524, 526, 526, 618, 618, 618, 618, 632, 632, 634, 634, 695, 695, 702, 702, 823, 823, 823, 823, 848, 848, 894, 894, 944, 944, 951, 951, 1073, 1073, 1111, 1111, 1193, 1193, 1257, 1257, 1288, 1288, 1302, 1302, 1330, 1330, 1370, 1370, 1371, 1371, 1480, 1480, 1515, 1515, 1524, 1524, 1676, 1676, 2131, 2131, 2139, 2139, 3210, 3210, 3213, 3213, 3244, 3244, 3246, 3246], "q = (1/2, 0, 1/2)": [53, 53, 76, 76, 83, 83, 95, 95, 100, 100, 103, 103, 117, 117, 122, 122, 136, 136, 144, 144, 152, 152, 173, 173, 184, 184, 207, 207, 212, 212, 215, 215, 277, 277, 298, 298, 313, 313, 335, 335, 413, 413, 423, 423, 439, 439, 511, 511, 524, 524, 526, 526, 618, 618, 618, 618, 633, 633, 634, 634, 695, 695, 702, 702, 821, 821, 826, 826, 848, 848, 894, 894, 944, 944, 952, 952, 1073, 1073, 1111, 1111, 1192, 1192, 1257, 1257, 1288, 1288, 1302, 1302, 1330, 1330, 1370, 1370, 1371, 1371, 1481, 1481, 1515, 1515, 1524, 1524, 1676, 1676, 2122, 2122, 2146, 2146, 3210, 3210, 3213, 3213, 3244, 3244, 3245, 3245]}, "dispersion_cm-1": {"(ζ, 0, 0)": {"ζ = 0": [0, 0, 0, 42, 60, 67, 75, 92, 100, 101, 103, 111, 112, 122, 125, 128, 130, "…", 3212, 3244, 3244, 3244, 3246], "ζ = 1/4*": [23, 24, 51, 53, 69, 70, 79, 90, 95, 101, 102, 108, 109, 118, 121, "…", 3212, 3244, 3244, 3245, 3245], "ζ = 1/2": [32, 49, 61, 62, 65, 83, 86, 86, 94, 94, 105, 106, 113, 120, 125, "…", 3212, 3243, 3244, 3245, 3245]}, "(0, ζ, 0)": {"ζ = 0": [0, 0, 0, 42, 60, 67, 75, 92, 100, 101, 103, 111, 112, 121, 126, 128, 130, "…", 3212, 3243, 3244, 3246, 3246], "ζ = 1/4*": [5, 19, 21, 38, 53, 74, 78, 94, 96, 100, 102, 111, 116, 118, 119, "…", 3212, 3243, 3244, 3246, 3246], "ζ = 1/2": [23, 23, 37, 37, 71, 71, 85, 85, 99, 99, 105, 105, 112, 112, 121, 121, 141, 141, 148, 148, 159, 159, 167, 167, 189, 189, 201, 201, 215, 215, "…", 2196, 2196, 3211, 3211, 3212, 3212, 3243, 3243, 3245, 3245]}, "(0, 0, ζ)": {"ζ = 0": [0, 0, 0, 42, 60, 67, 75, 92, 100, 103, 104, 111, 112, 123, 125, 130, 132, "…", 3218, 3243, 3244, 3244, 3246], "ζ = 1/4*": [22, 30, 50, 58, 71, 75, 79, 84, 101, 104, 105, 115, 116, 120, 122, "…", 3216, 3243, 3244, 3245, 3246], "ζ = 1/2": [37, 37, 60, 60, 78, 78, 98, 98, 103, 103, 107, 107, 118, 118, 131, 131, 137, 137, 140, 140, 154, 154, 167, 167, 184, 184, 190, 190, 214, 214, "…", 2147, 2147, 3210, 3210, 3213, 3213, 3243, 3243, 3245, 3245]}}, "density_of_states": {"bin_width_cm-1": 200, "percent_of_modes": [24, 11, 11, 11, 11, 5, 11, 5, 2, 0, 4, 0, 0, 0, 0, 0, 7]}, "mean_frequency_cm-1": 878, "mean_frequency_by_element_cm-1": {"Mn": 186, "C": 863, "O": 469, "N": 682, "H": 1663}, "debye_temperature_of_the_mean_frequency_K": 1685, "widest_gap_cm-1": 992, "branch_groups": [{"branches": 40, "range_cm-1": [0, 358], "kinetic_energy_percent": {"N": 56, "Mn": 15, "C": 14, "O": 12}}, {"branches": 4, "range_cm-1": [407, 428], "kinetic_energy_percent": {"O": 58, "C": 27, "N": 10}}, {"branches": 2, "range_cm-1": [438, 446], "kinetic_energy_percent": {"C": 70, "H": 24}}, {"branches": 6, "range_cm-1": [508, 528], "kinetic_energy_percent": {"N": 35, "O": 35, "C": 16, "H": 14}}, {"branches": 8, "range_cm-1": [613, 637], "kinetic_energy_percent": {"N": 100}}, {"branches": 4, "range_cm-1": [694, 705], "kinetic_energy_percent": {"C": 56, "N": 29, "H": 10}}, {"branches": 6, "range_cm-1": [818, 857], "kinetic_energy_percent": {"H": 52, "C": 25, "O": 17}}, {"branches": 2, "range_cm-1": [890, 896], "kinetic_energy_percent": {"C": 74, "O": 17}}, {"branches": 2, "range_cm-1": [942, 944], "kinetic_energy_percent": {"H": 77, "C": 22}}, {"branches": 2, "range_cm-1": [951, 952], "kinetic_energy_percent": {"H": 74, "C": 26}}, {"branches": 2, "range_cm-1": [1069, 1075], "kinetic_energy_percent": {"C": 61, "H": 37}}, {"branches": 2, "range_cm-1": [1104, 1115], "kinetic_energy_percent": {"H": 66, "C": 19, "N": 14}}, {"branches": 2, "range_cm-1": [1188, 1201], "kinetic_energy_percent": {"H": 86, "C": 12}}, {"branches": 6, "range_cm-1": [1257, 1309], "kinetic_energy_percent": {"N": 50, "C": 23, "O": 16, "H": 11}}, {"branches": 2, "range_cm-1": [1329, 1338], "kinetic_energy_percent": {"H": 78, "N": 13}}, {"branches": 4, "range_cm-1": [1368, 1372], "kinetic_energy_percent": {"N": 100}}, {"branches": 2, "range_cm-1": [1473, 1490], "kinetic_energy_percent": {"H": 40, "C": 36, "N": 23}}, {"branches": 2, "range_cm-1": [1515, 1515], "kinetic_energy_percent": {"N": 50, "C": 46}}, {"branches": 2, "range_cm-1": [1523, 1526], "kinetic_energy_percent": {"C": 67, "H": 22}}, {"branches": 2, "range_cm-1": [1664, 1676], "kinetic_energy_percent": {"C": 79, "H": 11}}, {"branches": 4, "range_cm-1": [2098, 2217], "kinetic_energy_percent": {"N": 100}}, {"branches": 4, "range_cm-1": [3209, 3219], "kinetic_energy_percent": {"H": 91}}, {"branches": 4, "range_cm-1": [3243, 3246], "kinetic_energy_percent": {"H": 91}}], "zero_point_energy_meV_per_atom": 163.3, "vibrational_free_energy_meV_per_atom": {"50 K": 163, "100 K": 162, "200 K": 154, "298 K": 142, "600 K": 81, "1000 K": -42}, "vibrational_entropy_J_per_K_mol_atoms": {"50 K": 1.5, "100 K": 4.4, "200 K": 9.6, "298 K": 13.9, "600 K": 24.4, "1000 K": 34.3}, "isochoric_heat_capacity_J_per_K_mol_atoms": {"50 K": 2.7, "100 K": 5.7, "200 K": 9.5, "298 K": 12.3, "600 K": 17.7, "1000 K": 21.0}, "isochoric_specific_heat_at_298_K_J_per_g_K": 0.929, "mean_on_site_force_constant_N_per_m": {"Mn": 144, "C": 833, "O": 314, "N": 712, "H": 233}, "rms_displacement_along_one_axis_at_298_K_Å": null, "rms_displacement_along_one_axis_at_0_K_Å": null, "rms_displacement_by_axis_at_298_K_Å": null}, "ground_state": {"method": "r²SCAN+rVV10", "program": "dft", "energy_above_hull_meV_per_atom": 520, "magnetic_order": "antiferromagnetic"}, "notes_on_the_results": {"notes": ["No mode is imaginary at the wavevectors that were calculated. Between them the interpolation dips to 24i cm⁻¹ in a few modes, which is probably its own error.", "The optical frequencies at Γ are without the shift of the longitudinal modes, which takes none above the highest.", "The zone's boundary is listed only where a wave doubles the cell. The softest mode there has 42% of its kinetic energy on N, 22% on Mn, 20% on C and 14% on O.", "The displacements are unsettled and may be far off, and the sums at 50 to 200 K are less sure than the rest, since they rest on the longest waves, which the interpolation makes too soft.", "A mode at Γ or on the zone's boundary is too soft, beside the calculation's noise, to be sure of its frequency or that it's real.", "The forces are those of its calculated antiferromagnetic order at 0 K.", "The dispersion's lines are in the reciprocal axes of the conventional cell, and run from Γ up to the wave that doubles the primitive cell. A point with * is interpolated, which is least sure for the lowest branches, and can make a real mode imaginary. At ζ = 0 the longitudinal modes have their shift for that direction. Here the interpolation may well make the lowest modes too soft. Only the lowest and the highest modes are listed, and … stands for the rest."]}, "run_times": {"this_property": ["r²SCAN+rVV10 single point, 270 runs (spin-polarised): from 34 s (76 atoms, 32 k-points) to 4.5 min (152 atoms, 16 k-points) on 16 vCPUs, summing to 7.0 h.", "PBEsol+U single point, 2 runs (76 atoms, spin-polarised): 15 s (16 k-points) and 25 s (54 k-points) on 16 vCPUs (AMD EPYC).", "PBEsol+U relaxation, 2 runs (76 atoms, 16 k-points, spin-polarised): 20 s (2 steps) and 2.6 min (17 steps) on 16 vCPUs.", "PBEsol+U single point with band energies, 2 runs (76 atoms, 54 k-points, spin-polarised): 44 s (bands at 25 k-points) and 50 s (bands at 35 k-points) on 16 vCPUs (AMD EPYC).", "PBEsol+U DFPT permittivity and Born charges with their ground state (76 atoms, 16 k-points, further k-points of its own for the field's response, spin-polarised): 3.3 min on 16 vCPUs (AMD EPYC).", "phonopy, phonon spectrum and thermal properties from given force constants (38 atoms): 47 s on 4 vCPUs (Intel Xeon).", "phonopy, phonon density of states from given force constants (38 atoms): 12 s on 4 vCPUs (Intel Xeon).", "phonopy, phonon dispersion from given force constants (38 atoms): 4 s on 4 vCPUs (Intel Xeon).", "Together these used 115 vCPU-hours."]}}